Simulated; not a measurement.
{"formula": "Pa3Ni4Si4", "space_group": "Immm", "property": "Bader charges", "method": {"name": "r²SCAN, with Bader's analysis of the density", "program": "our DFT code", "known_error": "In our tests on over 100 crystals, our DFT code's and VASP's mean charges of an element differed by 0.01 e in the median, and by about 0.3 e at most, in perchlorates, where our DFT code's match a calculation with all the electrons."}, "notes": ["Sites are numbered by element in the order of the structure's list, and are given only where an element's atoms differ by 0.05 e or more.", "A Bader charge is not an oxidation state: in a salt it's usually smaller, and in an alloy it also counts how the atoms share the space.", "Our own script averages the atoms' charges, and gives any maximum of the density on a bond between two like atoms of a non-metal or metalloid to those atoms.", "Electrons between the atoms, as in an electride, count as an atom's unless the density has a maximum there.", "The values leave out spin–orbit coupling.", "The remaining notes are on the crystal's structure and ground state.", "Few compounds of Pa have been made, so a missing competing phase is likelier than usual.", "DFT can miss strong correlation in the 5f bands of protactinium, so the real states at the Fermi level may be quite different."], "structure": {"cell": {"a": 3.957, "b": 3.957, "c": 22.921}, "sites": [["Pa", "2a", 0, 0, 0], ["Pa", "4j", 0.5, 0, 0.3507], ["Ni", "4i", 0, 0, 0.2492], ["Ni", "4j", 0.5, 0, 0.098], ["Si", "4i", 0, 0, 0.4486], ["Si", "4j", 0.5, 0, 0.1974]], "relaxed_in": "r²SCAN", "starting_structure": "a calculated one from the Alexandria database"}, "values": {"mean_charges_e": {"Pa": 1.66, "Ni": -0.81, "Si": -0.44}, "charges_of_unlike_sites_e": {"Pa1": 1.6, "Pa2": 1.69, "Ni1": -0.62, "Ni2": -0.99, "Si1": -0.69, "Si2": -0.19}, "mean_basin_volumes_Å3": {"Pa": 20.3, "Ni": 14.3, "Si": 15.4}}, "ground_state": {"method": "r²SCAN", "program": "our DFT code", "energy_above_hull_meV_per_atom": 0, "magnetic_order": "none"}, "run_times": {"this_property": ["Our DFT code, r²SCAN single point with Bader charges (11 atoms, 560 k-points): 47 s on 16 vCPUs (Intel Xeon)."]}}